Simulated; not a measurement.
{"formula": "YNbAl", "space_group": "P4/nmm", "property": "relaxed structure and formation energy", "method": {"name": "r²SCAN", "program": "dft", "known_error": "On alloys and other crystals with few anions or none in our tests, it missed measured formation enthalpies by 0.05 eV per atom and volumes by 1.5% on average. Its competing phases and elements may have used any of our builds. Put on one zero, their energies agreed within 0.13 meV per atom in nine of ten, but about one magnetic run in fifty ended in another state."}, "notes": ["A learned potential took the relaxation's first steps, and DFT finished it. No distortion of lower symmetry was looked for, except any that an order of spins or orbitals brings, so the crystal may be unstable against one.", "The hull is built from a list of measured and predicted phases of these elements, in the same method. Most of those were relaxed by a learned potential and then loosely by DFT, which in a few left the potential's cell as it was.", "In our tests the cohesive energies of 22 transition metals missed by 0.4 eV per atom on average, and a compound carries its elements' errors in proportion.", "The states at the Fermi level are averaged over about 0.1 eV.", "The formation energy is relative to hcp Y (ferromagnetic in r²SCAN, unlike the real metal; the moments lower that metal by about 40 meV per Y atom), bcc Nb and fcc Al.", "Our list of phases has no other structure of this formula, so none was compared."], "caution": "Some of these results are doubtful; see the notes after them.", "structure": {"origin_choice": 2, "cell": {"a": 4.095, "c": 8.141}, "sites": [["Y", "2c", 0.25, 0.25, 0.3413], ["Nb", "2a", 0.75, 0.25, 0], ["Al", "2c", 0.25, 0.25, 0.7606]], "relaxed_in": "r²SCAN", "before_relaxation": {"source": "a calculated one from the Alexandria database", "space_group": "P4/nmm", "origin_choice": 2, "cell": {"a": 4.099, "c": 8.111}, "sites": [["Y", "2c", 0.25, 0.25, 0.3434], ["Nb", "2a", 0.75, 0.25, 0], ["Al", "2c", 0.25, 0.25, 0.7589]]}}, "values": {"formation_energy_eV_per_atom": -0.268, "energy_above_hull_meV_per_atom": 74, "cohesive_energy_eV_per_atom": 4.98, "band_gap_eV": 0.0, "states_at_fermi_level_per_eV_per_atom": 0.56, "unenhanced_sommerfeld_coefficient_mJ_per_K2_per_mol_of_atoms": 1.32, "density_g_per_cm3": 5.08, "volume_Å3_per_atom": 22.75, "magnetic_order": "none", "dimensions_of_bonding": 3, "is_polar": false, "nearest_neighbours_Å": {"Nb–Al": 2.83, "Y–Al": 3.01}, "neighbours": {"Y": "5 Al (4 at 3.01 and 1 at 3.41 Å), 4 Nb at 3.45 Å and 4 Y at 3.88 Å", "Nb": "4 Al at 2.83 Å, 4 Nb at 2.90 Å and 4 Y at 3.45 Å [distorted cuboctahedron]", "Al": "4 Nb at 2.83 Å and 5 Y (4 at 3.01 and 1 at 3.41 Å)"}, "lowest_mixture_of_other_formulas": [{"formula": "Nb2Al", "space_group": "P4_2/mnm", "share_of_atoms": 0.5, "formation_energy_eV_per_atom": -0.349, "structure_is_from": "the Materials Project"}, {"formula": "Y2Al", "space_group": "Pnma", "share_of_atoms": 0.5, "formation_energy_eV_per_atom": -0.336, "structure_is_from": "the Materials Project"}], "energy_above_that_mixture_meV_per_atom": 74}, "notes_on_the_results": {"notes": ["In a separate calculation of its elastic constants at 0 K, a strain lowered the structure's energy, so it came out mechanically unstable. These values are for it undistorted.", "No lower state came from starting with parallel or opposed spins."]}, "run_times": {"relaxation_and_ground_state": ["The learned potential PET-MAD, first guess at the structure, which DFT may not use (6 atoms): 14 s on 4 vCPUs (AMD EPYC).", "r²SCAN single point, 11 runs: from 6 s (6 atoms, 216 k-points, light settings) to 80 s (12 atoms, 147 k-points, spin-polarised, light settings) on 4 vCPUs (AMD EPYC), summing to 3.0 min.", "r²SCAN single point (12 atoms, 108 k-points, spin-polarised, light settings): 12 s on 16 vCPUs (AMD EPYC).", "r²SCAN relaxation (6 atoms, 294 k-points, 5 steps): 15 s on 4 vCPUs (AMD EPYC).", "r²SCAN single point with band energies (6 atoms, 384 k-points, bands at 160 k-points): 14 s on 4 vCPUs (AMD EPYC).", "Together these used 18 vCPU-minutes."]}}